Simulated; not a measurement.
{"formula": "ZrSe", "space_group": "P-6m2", "property": "surface energy and work function", "of": {"face": "(1 0 -1 0)", "terminations": ["Zr, with Se at 1.03 Å beneath it as cut", "Se, with Zr at 1.03 Å beneath it as cut"]}, "method": {"name": "r²SCAN on a slab", "program": "dft", "known_error": "In our r²SCAN tests, work functions were 0.2 eV too low on average and up to 0.7 (37 faces of 16 crystals), and five elements' mean surface energies within 21% of measurement; compounds' are untested."}, "notes": ["The surface stress is rough: in our test on one face of a metal, it went from 0.8 to 1.9 N/m with the mesh and the thickness.", "The cut breaks 15.4 Zr–Se (2.75 Å) and 15.4 Zr–Zr (3.58 Å) bonds per nm², for the two new faces together.", "The slab's two sides differ, so its energy and stress are their means, and any pair of numbers is in the order of the terminations.", "The slab is bare and stoichiometric. A learned potential (PET-OMat) chose its cut and starting positions, from which r²SCAN relaxed it, with its middle held. A reconstruction may have been missed, and no other thickness was tried."], "structure": {"cell": {"a": 3.579, "c": 3.627}, "sites": [["Zr", "1a", 0, 0, 0], ["Se", "1d", "1/3", "2/3", 0.5]], "relaxed_in": "r²SCAN", "starting_structure": "a calculated one from the Materials Project", "slab": {"atoms": 10, "thickness_A": 15.5, "surface_cell": {"a": 3.58, "b": 3.63, "gamma": 90.0}}}, "values": {"mean_surface_energy_J_per_m2": 1.49, "work_function_eV": [4.23, 4.53], "mean_tensile_surface_stress_averaged_over_directions_N_per_m": 1.8, "outer_atoms_move_out_from_slab_middle_A": [{"Zr": -0.07}, {"Se": 0.04}]}, "ground_state": {"method": "r²SCAN", "program": "dft", "energy_above_hull_meV_per_atom": 0, "magnetic_order": "none"}, "run_times": {"this_property": ["The learned potential PET-OMat, first guess at the structure, which DFT may not use (2 atoms): 9 s on 4 vCPUs (Intel Xeon).", "The learned potential PET-OMat, screening and relaxations of candidate slabs, 3 runs (at most 112 atoms): from 19 s (1 face) to 53 s (12 faces) on 16 vCPUs, summing to 97 s.", "r²SCAN relaxation in a fixed cell (10 atoms, 110 k-points, cell with vacuum, 6 steps): 32 s on 4 vCPUs (Intel Xeon 6975P-C).", "r²SCAN single point, 3 runs: from 34 s (2 atoms, 5,040 k-points) to 54 s (2 atoms, 7,168 k-points) on 4 vCPUs, summing to 2.3 min.", "r²SCAN relaxation in a fixed cell (16 atoms, 66 k-points, cell with vacuum, 5 steps): 1.9 min on 4 vCPUs (Intel Xeon Platinum 8375C).", "r²SCAN relaxation in a fixed cell (14 atoms, 121 k-points, cell with vacuum, 7 steps): 5 s on one H100 GPU.", "r²SCAN single point, 3 runs: from 43 s (4 atoms, 2,592 k-points) to 84 s (14 atoms, 256 k-points, cell with vacuum) on 4 vCPUs (Intel Xeon), summing to 3.2 min.", "Together these used 58 vCPU-minutes and 5 s of an H100.", "These runs were for 3 cuts of its faces together."]}}